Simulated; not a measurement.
{"formula": "MgWO4", "space_group": "P2/c", "property": "relaxed structure and ground state", "method": {"name": "r²SCAN+D3", "program": "dft", "in_general": "The crystal is relaxed with density functional theory in a plane-wave PAW code, using r²SCAN+D3, with spin. That is r²SCAN, a meta-GGA functional, with the D3(BJ) correction for dispersion forces. DFT starts from a learned potential's guess (PET-MAD or PET-OMat) where that lies near the starting structure, and from the starting structure too where the guess goes far. A few collinear magnetic orders are tried wherever a moment survives, and the relaxation keeps the starting symmetry unless such an order lowers it. All this is at 0 K, for perfectly ordered crystals, without zero-point energy, spin–orbit coupling or a Hubbard U. D3 adds an attraction between pairs of atoms, whose strength goes by their elements and their numbers of neighbours. It is used with Becke–Johnson damping and without its three-body term. D4 has one, but its pair terms differ too, since they depend on charges and have other fitted numbers. In the binding between layers, chains or molecules, that difference outweighed the triples in about half of 38 crystals that we compared. For some elements the pairs' strength can change abruptly with the number of neighbours, which put steps of up to 75 meV per atom in the energies of their measured crystals as we scaled the cells. Such steps turned up with Cr, Mn, Fe, Co, Ni, Ge, Mo, Tc, Ru, Pd, In, Sn, W, Re, Tl and Pb, though seldom with some of them."}, "notes": ["The dispersion term of r²SCAN+D3 can change abruptly with an atom's number of neighbours. As we scaled measured crystals' cells, this put steps of up to 8 meV per atom in the energies of some with W. We didn't check this crystal or its elements' references for such a step. One could make its cell and energy wrong."], "structure": {"cell": {"a": 4.668, "b": 5.666, "c": 4.91, "beta": 90.45}, "sites": [["Mg", "2e", 0, 0.1708, 0.25], ["W", "2f", 0.5, 0.683, 0.25], ["O", "4g", 0.2427, 0.1218, 0.5989], ["O", "4g", 0.283, 0.3928, 0.0637]], "relaxed_in": "r²SCAN+D3", "starting_structure": "a measured one from the Crystallography Open Database", "before_relaxation": {"space_group": "P2/c", "cell": {"a": 4.695, "b": 5.683, "c": 4.937, "beta": 90.93}, "sites": [["Mg", "2e", 0, 0.175, 0.25], ["W", "2f", 0.5, 0.6818, 0.25], ["O", "4g", 0.245, 0.123, 0.599], ["O", "4g", 0.28, 0.394, 0.065]]}}, "values": {"volume_Å3_per_atom": 10.82, "density_g_per_cm3": 6.96, "formation_energy_eV_per_atom": -2.675, "band_gap_eV": 3.81, "least_direct_gap_eV": 3.89, "magnetic_order": "none"}, "measured": ["Measured at an unlisted temperature: a = 4.695 Å, b = 5.683 Å, c = 4.937 Å and β = 90.93° (Zeitschrift für Kristallographie 207, 193, 1993; COD 9013903). The relaxed volume is 1.4% smaller. In the measured cell, the relaxed fractional coordinates put every atom within 0.03 Å of its measured place."], "notes_on_the_results": {"notes": ["Relaxed MgWO₄: space group P2/c, 12 atoms in the primitive cell, 10.82 Å³ per atom, 6.96 g/cm³", "Neighbours: Mg has 6 O (2 at 2.05, 2 at 2.06 and 2 at 2.14 Å) [MgO₆ octahedron, angles 79 to 104°]. W has 6 O (2 at 1.79, 2 at 1.90 and 2 at 2.13 Å) [WO₆ octahedron, uneven bonds, angles 74 to 104°]. O1 has 1 W at 1.79 Å and 2 Mg at 2.06 and 2.14 Å. O2 has 2 W at 1.90 and 2.13 Å and 1 Mg at 2.05 Å. The shortest Mg–Mg distance is 3.13 Å, W–W 3.21 Å and Mg–W 3.47 Å.", "Formation energy: −2.675 eV per atom, from hcp Mg (space group P6_3/mmc), bcc W (space group Im-3m) and O₂ molecules.", "Magnetism: no moments survive from a start with parallel spins.", "Band gap (r²SCAN+D3): 3.81 eV, indirect, from the zone-boundary point k = (0.5, 0, 0) to the zone-boundary point k = (0, 0.5, 0). The least direct gap is 3.89 eV, at the zone-boundary point k = (0, 0.5, 0). Here k is in the reciprocal axes of the conventional cell."]}, "run_times": {"this_calculation": ["r²SCAN+D3 single point, 2 runs (12 atoms): 10 s (300 k-points) and 16 s (72 k-points, spin-polarised) on 4 vCPUs (Intel Xeon).", "r²SCAN+D3 relaxation (12 atoms, 72 k-points, 5 steps): 18 s on 4 vCPUs (Intel Xeon).", "r²SCAN+D3 single point with band energies (12 atoms, 72 k-points, bands at 163 k-points): 4 s on 16 vCPUs (Intel Xeon).", "r²SCAN+D3 single point with band energies, 2 runs (12 atoms, 72 k-points): 18 s (bands at 10 k-points) and 19 s (bands at 30 k-points) on 4 vCPUs (Intel Xeon).", "s-dftd3, D3 dispersion energies at several volumes (12 atoms): 1 s on 4 vCPUs (AMD EPYC).", "Together these used 6.5 vCPU-minutes."]}}